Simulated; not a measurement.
{"formula": "BaAl4O7", "space_group": "Pmn2_1", "property": "effective masses", "method": {"name": "r²SCAN without spin–orbit coupling or phonons, as the bare bands' conductivity masses, averaged over each edge's carriers at 300 K", "program": "The DFT code and BoltzTraP2 26.3.1", "known_error": "We have no test on bands as narrow as its holes', whose masses depend strongly on the functional, and whose real carriers often hop as small polarons, while in our tests the electrons' masses of 12 semiconductors were 8% off HSE06's."}, "notes": ["A carrier's mass is the harmonic mean over directions.", "The distance to the next band is the least at one k-point, among the states within 0.1 eV of the edge.", "Coordinates of k are in the reciprocal axes of the conventional cell.", "The remaining notes are on the crystal's structure and ground state.", "The gap in r²SCAN is typically 20 to 30% too narrow, by our tests."], "caution": "The crystal's structure or ground state is in some doubt; see the notes after the results.", "values": {"electron_mass_mₑ": 0.42, "electron_masses_by_direction_mₑ": {"along a": 0.42, "along c": 0.43, "along b": 0.43}, "electron_density_of_states_mass_mₑ": 0.42, "effective_density_of_conduction_states_at_300_K_per_cm3": 6.8e+18, "conduction_bottom_at": "Γ", "distance_to_the_next_conduction_band_eV": 1.03, "hole_mass_mₑ": 8.9, "hole_masses_by_direction_mₑ": {"along c": 4.4, "along b": 18, "along a": 18}, "hole_density_of_states_mass_mₑ": 13, "effective_density_of_valence_states_at_300_K_per_cm3": 1.1e+21, "valence_top_at": "zone-boundary point k = (0.5, 0.5, 0.5)", "distance_to_the_next_valence_band_eV": 0.0}, "structure": {"cell": {"a": 12.823, "b": 5.151, "c": 4.902}, "sites": [["Ba", "2a", 0, 0.1774, 0], ["Al", "4b", 0.1188, 0.6794, 0.4802], ["Al", "4b", 0.2495, 0.1781, 0.4708], ["O", "2a", 0, 0.7966, 0.3668], ["O", "4b", 0.1324, 0.735, 0.8288], ["O", "4b", 0.1365, 0.3515, 0.4076], ["O", "4b", 0.2232, 0.8641, 0.3259]], "relaxed_in": "r²SCAN", "starting_structure": "a calculated one from the Alexandria database"}, "ground_state": {"method": "r²SCAN", "program": "dft", "energy_above_hull_meV_per_atom": 38, "magnetic_order": "none"}, "notes_on_the_results": {"notes": ["Two bands meet at the valence top.", "The remaining notes are on the crystal's structure and ground state.", "Another structure of this formula, one built by analogy with a form of SrAl₄O₇, in space group C2/c, lies 21 meV per atom below the crystal."]}, "run_times": {"this_property": ["r²SCAN single point with band energies, 5 runs (24 atoms, 32 k-points): from 13 s (bands at 40 k-points) to 30 s (bands at 320 k-points) on 16 vCPUs (AMD EPYC), summing to 1.9 min.", "r²SCAN single point with band energies (24 atoms, 32 k-points, bands at 1 k-point): 16 s on 4 vCPUs (AMD EPYC).", "BoltzTraP2, band interpolation and Boltzmann transport (24 atoms, 7 bands, 340 irreducible k-points): 4 s on 4 vCPUs (Intel Xeon).", "Together these used 32 vCPU-minutes."]}}